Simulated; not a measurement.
{"formula": "TlHF3", "space_group": "C2/c", "property": "Bader charges", "method": {"name": "r²SCAN, with Bader's analysis of the density", "program": "our DFT code", "known_error": "In our tests on over 100 crystals, our DFT code's and VASP's mean charges of an element differed by 0.01 e in the median, and by about 0.3 e at most, in perchlorates, where our DFT code's match a calculation with all the electrons."}, "notes": ["Sites are numbered by element in the order of the structure's list, and are given only where an element's atoms differ by 0.05 e or more.", "A Bader charge is not an oxidation state: in a salt it's usually smaller, and in an alloy it also counts how the atoms share the space.", "Our own script averages the atoms' charges, and gives any maximum of the density on a bond between two like atoms of a non-metal or metalloid to those atoms.", "The values leave out spin–orbit coupling.", "The remaining notes are on the crystal's structure and ground state.", "The gap of a halide in r²SCAN is typically 25 to 35% too narrow, by our tests."], "structure": {"cell": {"a": 9.312, "b": 10.395, "c": 5.688, "beta": 106.37}, "sites": [["Tl", "4e", 0, 0.0951, 0.25], ["Tl", "4e", 0, 0.6062, 0.25], ["H", "8f", 0.251, 0.2, 0.778], ["F", "8f", 0.1162, 0.2888, 0.0996], ["F", "8f", 0.1378, 0.202, 0.6766], ["F", "8f", 0.1413, 0.4592, 0.5279]], "relaxed_in": "r²SCAN", "starting_structure": "a calculated one from the Alexandria database"}, "values": {"mean_charges_e": {"Tl": 1.43, "H": 0.75, "F": -0.73}, "charges_of_unlike_sites_e": {"Tl1": 0.89, "Tl2": 1.97, "F1": -0.73, "F2": -0.77, "F3": -0.68}, "mean_basin_volumes_Å3": {"Tl": 21.9, "H": 0.8, "F": 14.4}}, "ground_state": {"method": "r²SCAN", "program": "our DFT code", "energy_above_hull_meV_per_atom": 47, "magnetic_order": "none"}, "run_times": {"this_property": ["Our DFT code, r²SCAN single point with Bader charges (20 atoms, 168 k-points): 16 s on 16 vCPUs (Intel Xeon)."]}}